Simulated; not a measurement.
{"formula": "C2H6N4S2", "space_group": "C2/c", "property": "effective masses", "method": {"name": "r²SCAN+rVV10 without spin–orbit coupling or phonons, as the bare bands' conductivity masses, averaged over each edge's carriers at 300 K", "program": "The DFT code and BoltzTraP2 26.3.1"}, "notes": ["A carrier's mass is the harmonic mean over directions.", "The distance to the next band is the least at one k-point, among the states within 0.1 eV of the edge.", "Coordinates of k are in the reciprocal axes of the conventional cell.", "The remaining notes are on the crystal's structure and ground state.", "In a crystal of molecules, the gap in r²SCAN+rVV10 was typically 35 to 45% narrower than by G₀W₀ in our tests."], "caution": "The crystal's structure or ground state is in some doubt; see the notes after the results.", "values": {"electron_mass_mₑ": 3.9, "electron_masses_by_direction_mₑ": {"at 18° from the normal to the bc plane": 2.0, "along b": 6.8, "at 18° from c": 7.5}, "electron_density_of_states_mass_mₑ": 5.1, "effective_density_of_conduction_states_at_300_K_per_cm3": 2.9e+20, "conduction_bottom_at": "near k = (0, 0.35, 0)", "distance_to_the_next_conduction_band_eV": 0.0, "hole_mass_mₑ": 5.3, "hole_masses_by_direction_mₑ": {"along b": 3.4, "at 4° from [101]": 5.3, "at 20° from [10−1]": 12}, "hole_density_of_states_mass_mₑ": 5.2, "effective_density_of_valence_states_at_300_K_per_cm3": 3e+20, "valence_top_at": "Γ", "distance_to_the_next_valence_band_eV": 0.0}, "structure": {"cell": {"a": 20.8, "b": 4.442, "c": 13.78, "beta": 108.79}, "sites": [["C", "8f", 0.1084, 0.1554, 0.0005], ["C", "8f", 0.1429, 0.205, 0.2423], ["H", "8f", 0.0439, 0.2993, 0.1615], ["H", "8f", 0.0571, 0.1239, 0.5696], ["H", "8f", 0.0793, 0.4943, 0.7731], ["H", "8f", 0.1708, 0.4453, 0.9603], ["H", "8f", 0.2032, 0.3073, 0.0847], ["H", "8f", 0.1937, 0.1192, 0.689], ["N", "8f", 0.0861, 0.3647, 0.2189], ["N", "8f", 0.1029, -0.0255, 0.077], ["N", "8f", 0.1489, -0.005, 0.1745], ["N", "8f", 0.1643, 0.3169, 0.0178], ["S", "8f", 0.0444, 0.1606, 0.887], ["S", "8f", 0.2083, 0.2515, 0.3526]], "relaxed_in": "r²SCAN+rVV10", "starting_structure": "a measured one from the Crystallography Open Database"}, "ground_state": {"method": "r²SCAN+rVV10", "program": "dft", "energy_above_hull_meV_per_atom": 111, "magnetic_order": "none"}, "notes_on_the_results": {"notes": ["The remaining notes are on the crystal's structure and ground state.", "Its volume ends 6% smaller than in the measured structure from which it began. The calculation leaves out thermal and zero-point expansion.", "Learned potentials relaxed some other structures of this formula and put them higher, and DFT didn't calculate them, so one may still be lower."], "on_the_method": {"known_error": "We have no test on crystals of molecules or on bands as narrow as its electrons' and holes', whose masses depend strongly on the functional, and whose real carriers often hop as small polarons."}}, "run_times": {"this_property": ["r²SCAN+rVV10 single point with band energies, 6 runs (56 atoms, 25 k-points): from 6 s (bands at 1 k-point) to 54 s (bands at 320 k-points) on 16 vCPUs (AMD EPYC), summing to 3.3 min.", "BoltzTraP2, band interpolation and Boltzmann transport (56 atoms, 17 bands, 521 irreducible k-points): 6 s on 4 vCPUs (AMD EPYC).", "Together these used 53 vCPU-minutes."]}}